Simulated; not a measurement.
{"formula": "V4RuIr5", "space_group": "P4/mmm", "property": "Mössbauer parameters", "of": {"nucleus": "99Ru"}, "method": {"name": "r²SCAN", "program": "dft", "known_error": "In our tests its isomer shifts missed 11 measured ones by 0.06 mm/s on average, of a range of 1.9."}, "notes": ["The parameters are for atoms at rest. Velocities are for the γ ray of 89.4 keV. The coupling is eQVzz, for the excited level's tabulated quadrupole moment Q of +231 mb (Stone, IAEA, INDC(NDS)-0833, 2021).", "The isomer shift is against Ru metal, from the density at the nucleus by a straight line that is fitted to the measured shifts of 11 sites. Four of those are complex ions, which we calculated in salts of our own choice. We haven't compared this nucleus's calculated couplings with measured ones.", "Spin–orbit coupling is left out, which can move the gradients at and beside Ir. In our tests it moved some heavy elements' by next to nothing, and Bi's in Bi₂Se₃ by over half."], "caution": "Some of these results are doubtful; see the notes after them.", "structure": {"cell": {"a": 2.714, "c": 18.577}, "sites": [["V", "2g", 0, 0, 0.2036], ["V", "2g", 0, 0, 0.4011], ["Ru", "1a", 0, 0, 0], ["Ir", "1d", 0.5, 0.5, 0.5], ["Ir", "2h", 0.5, 0.5, 0.1022], ["Ir", "2h", 0.5, 0.5, 0.3022]], "relaxed_in": "r²SCAN", "starting_structure": "a calculated one from the Alexandria database"}, "values": {"sites": {"Ru": {"isomer_shift_mm_per_s": -0.14, "quadrupole_coupling_mm_per_s": -0.12, "Vzz_1e21_V_per_m2": -1.49, "asymmetry": 0, "Vzz_axis": "along c"}}}, "ground_state": {"method": "r²SCAN", "program": "dft", "energy_above_hull_meV_per_atom": 92, "magnetic_order": "none"}, "notes_on_the_results": {"notes": ["At Ru, a coarser mesh of k-points changes the quadrupole coupling by 0.01 mm/s.", "By Löwdin's projections, Ru's d orbitals hold 7.23 electrons, and dxy + dx²−y² − (dxz + dyz)/2 − dz² is −0.02, with z along the axis of Vzz. These counts move charge from anions to cations, so they compare only between sites with like neighbours, and to about 0.03 electron. A positive imbalance makes Vzz more positive, but uneven p orbitals, which aren't counted, often outweigh it."]}, "run_times": {"this_property": ["r²SCAN single point with electric field gradients (10 atoms, 2,700 k-points): 32 s on 16 vCPUs (Intel Xeon).", "r²SCAN single point with electric field gradients (10 atoms, 1,352 k-points): 53 s on 4 vCPUs (Intel Xeon).", "r²SCAN single point (10 atoms, 676 k-points): 35 s on 4 vCPUs (Intel Xeon).", "Together these used 14 vCPU-minutes."]}}